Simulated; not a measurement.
{"formula": "TiFeP", "space_group": "Pnma", "property": "dilute substitutional solute", "of": {"solute": "Cu"}, "method": {"name": "r²SCAN supercell, relaxed in a fixed cell and corrected for its strain", "program": "dft", "known_error": "In pure non-magnetic metals, plain r²SCAN missed 22 measured heats of solution by 0.13 eV on average and up to 0.5, 32 changes of volume by 0.6 Å³ and up to 3.8, with transition metals' the worst, and 18 bindings with a vacancy by 0.07 eV and up to 0.2, and all three heats at saturation were 0.3 to 0.7 eV too high; no compound was checked; no magnet was checked in this functional."}, "notes": ["One atom of Cu took the place of one of Fe or Ti or P in an antiferromagnetic supercell of 72 atoms that repeats every 9.4 Å, and the atoms were relaxed in the fixed cell. Each of three unlike sites was calculated.", "The remaining notes are on the crystal's structure and ground state.", "r²SCAN puts the magnetic metals Cr, Fe and Co too low in energy beside many of their compounds, so one that has been made can seem unstable, most of all where that element is among its competing phases.", "r²SCAN can give a metal moments that are too large, or that the real one lacks, and can choose the wrong order."], "values": {"replaces": "Fe", "heat_of_solution_from_its_element_eV": 0.33, "chemical_potential_of_the_replaced_atom_for_that_heat_from_its_element_eV": -0.33, "heat_of_solution_at_saturation_eV": 0.33, "change_of_volume_Å3_per_solute_atom": 0.8}, "structure": {"cell": {"a": 6.115, "b": 3.433, "c": 7.19}, "sites": [["Ti", "4c", 0.0344, 0.25, 0.1691], ["Fe", "4c", 0.1356, 0.25, 0.5634], ["P", "4c", 0.2604, 0.25, 0.8688]], "relaxed_in": "r²SCAN", "starting_structure": "a calculated one from the Materials Project"}, "ground_state": {"method": "r²SCAN", "program": "dft", "energy_above_hull_meV_per_atom": 16, "magnetic_order": "antiferromagnetic"}, "notes_on_the_results": {"notes": ["Its heat of solution on Fe is 0.33 eV, counted from fcc Cu (space group Fm-3m). That is for the growth of the host that favours the solute most, with a chemical potential, counted from the element at 0 K, of −0.33 eV for Fe, in equilibrium with solid TiP from the Materials Project. The heat would be 0.67 eV on Ti and 0.78 eV on P, in the growth that favours each. So those differences needn't be site preferences. The Cu prefers the site of Fe to that of P by 1.26 eV where the host is grown poorest in Fe, the site of Fe to that of Ti by 0.09 eV where it is poorest in Ti, and the site of Fe to that of P by 0.15 eV where it is poorest in P. None of the compounds of Cu that were calculated would form first in that growth, so the heat at saturation is the same. The higher the heat at saturation, the less dissolves.", "With the Cu on Fe, relaxing moves the nearest atoms: 4 P by 0.02 Å outwards; 2 Fe by 0.01 Å outwards; 2 Ti by 0.02 Å outwards. The Cu ends 0.04 Å off the site, and as nearest neighbours has 4 P at 2.31 to 2.39 Å, 2 Fe at 2.59 Å and 2 Ti at 2.75 Å. By the cell's stress and the host's bulk modulus, each atom of Cu would swell the crystal by 0.8 Å³, or 6% of a mean atom's volume. The Cu itself has next to no moment. The cell has a net moment of 2.19 μB.", "On Ti the Cu would change the volume by −0.6 Å³, and has 5 P at 2.46 to 2.63 Å, 6 Fe at 2.75 to 2.93 Å and 2 Ti at 2.93 Å. On P it would change the volume by +3.8 Å³, and has 4 Fe at 2.37 to 2.43 Å and 5 Ti at 2.51 to 2.58 Å.", "No site between the atoms was calculated. Each cell was relaxed again after the Cu had been pushed 0.3 Å off its place, so that no symmetry could hold it. That gained no more than 0.02 eV. A lower form may still have been missed. Zero-point motion and the entropy of vibrations are left out.", "The remaining notes are on the crystal's structure and ground state.", "The crystal lies 16 meV per atom above another structure of this formula, one from the Materials Project in space group P-62m."]}, "run_times": {"this_property": ["Choice of a supercell: 2 s on 16 vCPUs (AMD EPYC).", "r²SCAN single point, 12 runs (spin-polarised): from 30 s (12 atoms, 900 k-points) to 12 min (72 atoms, 150 k-points) on 16 vCPUs, summing to 44 min.", "r²SCAN relaxation in a fixed cell, 9 runs (72 atoms, 3×3×3 k-mesh, spin-polarised): from 2.3 min (4 steps) to 4.5 min (5 steps) on 16 vCPUs, summing to 30 min.", "Together these used 20 vCPU-hours.", "Its runs, timed or not, include those on the perfect crystal, but not any shared ones behind its elements' energies and its competing phases."]}}